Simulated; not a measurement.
{"formula": "Nb2GaB", "space_group": "P6_3/mmc", "property": "orbital make-up of the electronic states", "method": {"name": "r²SCAN, with Löwdin's projections of the states", "program": "our DFT code", "known_error": "In our tests on 61 crystals, our DFT code and VASP agreed within 0.05 eV on a centre and 1 point on a share nine times in ten, but another choice of orbitals often changes a share by 10 to 60% of itself, and typically moves a centre by 0.1 eV, or by 0.3 for an early metal's d and 0.7 for a metal's p."}, "notes": ["Our DFT code projects the states on free atoms' orbitals, made orthogonal by Löwdin's method, and our own script averages over energy, so counts and shares are approximate.", "A shell's centre is the mean energy of the middle 80% of its filled states, over all its element's atoms, and its marks are the means around their 10% and 90% points. Its count includes its share of the bonds, so a formally empty shell has one too.", "Energies are from the Fermi level, and states are counted down to −17 eV. A shell may have gaps between its marks, so its centre is a mean and needn't be a level. Weight in a distant band can pull a mark far out, and the centre too.", "Densities of states are of both spins, and are converged to about 5%, except beside narrow peaks and in dips. Those at the Fermi level are averaged over about 0.1 eV, so beside a steep edge they take in its tail.", "The rest of the states lies in shells that aren't named, such as most elements' outer s, or in no orbital, as between the atoms. Most metals' empty p shells aren't projected on, so their neighbours' counts and shares take in part of that weight."], "structure": {"cell": {"a": 3.207, "c": 13.588}, "sites": [["Nb", "4f", "1/3", "2/3", 0.5926], ["Ga", "2c", "1/3", "2/3", 0.25], ["B", "2a", 0, 0, 0]], "relaxed_in": "r²SCAN", "starting_structure": "a calculated one from the Open Quantum Materials Database"}, "values": {"filled_shells": {"Nb 4d": {"electrons_per_atom": 4.1, "centre_eV": -2.5, "lower_mark_eV": -6.1, "upper_mark_eV": -0.7}, "Ga 4s": {"electrons_per_atom": 1.2, "centre_eV": -5.98, "lower_mark_eV": -8.3, "upper_mark_eV": -2.8}, "Ga 4p": {"electrons_per_atom": 2.1, "centre_eV": -2.43, "lower_mark_eV": -6.7, "upper_mark_eV": -0.9}, "B 2p": {"electrons_per_atom": 2.4, "centre_eV": -2.88, "lower_mark_eV": -4.5, "upper_mark_eV": -1.5}}, "states_at_the_fermi_level_per_eV_per_atom": 0.24, "mean_states_per_eV_per_atom_in_ranges_from_the_fermi_level": {"−1.5 to 0 eV": 0.57, "−0.3 to 0 eV": 0.24, "0 to 0.3 eV": 0.24, "0 to 1.5 eV": 0.42}, "shares_at_the_fermi_level_percent": {"Nb 4d": 83, "Ga 4p": 12, "B 2p": 2, "Ga 4s": 1, "the rest": 2}, "states_at_the_fermi_level_per_eV_per_atom_of_its_element": {"Nb 4d": 0.4, "Ga 4s": 0.006, "Ga 4p": 0.11, "B 2p": 0.022}}, "ground_state": {"method": "r²SCAN", "program": "our DFT code", "energy_above_hull_meV_per_atom": 110, "magnetic_order": "none"}, "notes_on_the_results": {"notes": ["Within 1.5 eV of the Fermi level the density of states, per eV and atom and averaged over about 0.1 eV, is highest (0.94) at −1.05 eV. Within 1.5 eV of the Fermi level it is lowest (0.22) at +0.10 eV."]}, "run_times": {"this_property": ["Our DFT code, r²SCAN single point with density of states (8 atoms, 507 k-points, 2,880-point k-mesh for the density of states): 46 s on 4 vCPUs (Intel Xeon)."]}}